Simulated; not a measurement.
{"formula": "Sc3RhB7", "space_group": "Cmcm", "property": "optical response and colour of a metal", "method": {"name": "r²SCAN", "program": "dft", "known_error": "In our tests on 21 metals, its reflectance near 633 nm missed the measured one by 4 percentage points in the median, but by 19 to 28 in copper, TiN and AuAl₂, and in an earlier test by 38 in VN."}, "notes": ["The spectrum is that of independent particles, without local fields or spin–orbit coupling. The free electrons' damping isn't calculated, but taken as 0.1 eV. The transitions between bands are smeared by 0.1 eV, and their lifetimes, which would smooth peaks and dips, are left out.", "A reflectance is a flat surface's at normal incidence, and the colour is that of its mirror reflection in daylight. They and ε are means over polarisations. The film is free-standing and has that mean ε, and the sunlight is AM1.5G. The sphere is far smaller than the wavelength, and a value for a range is a mean over photon energy.", "The lowest plasmon is taken as the first energy at which ε₁ rises through zero with an ε₂ under 2, or under 5 if that zero is sharp. The strongest peak of energy loss can lie far higher. Over 8 eV ε₁ often grazes zero, so the plasmon can be many eV wide, and another zero could have counted. Its energy hasn't been tested against measurement."], "values": {"unscreened_plasma_energy_of_free_electrons_eV": 2.51, "least_unscreened_plasma_energy_over_polarisations_eV": 2.15, "polarisation_of_plasmon_and_onset": "along a", "lowest_plasmon_eV": 20.18, "interband_onset_eV": null, "reflectance_percent": {"450 nm": 43, "550 nm": 44, "633 nm": 45, "650 nm": 45}, "permittivity_at_633_nm": {"ε1": 7.8, "ε2": 16}, "interband_ε2": {"0.5 eV": 39, "0.75 eV": 35, "1 eV": 25, "1.25 eV": 16, "1.5 eV": 13, "2 eV": 16, "3 eV": 13, "5 eV": 8.3}, "colour_CIELAB": {"L*": 72, "a*": 0, "b*": 1, "C*": 1}, "sunlight_absorbed_by_an_opaque_piece_percent": 52, "daylight_through_a_10_nm_film_percent": 29, "width_of_hyperbolic_range_eV": 0.0, "absorption_of_a_small_sphere_in_water_um2_per_um3": {"400 to 700 nm": 13, "700 to 1350 nm": 6.7}, "mean_interband_ε2_from_800_to_2500_nm": 25}, "structure": {"cell": {"a": 3.322, "b": 14.902, "c": 9.022}, "sites": [["Sc", "4c", 0, 0.2499, 0.25], ["Sc", "8f", 0, 0.1078, 0.5568], ["Rh", "4c", 0, 0.0512, 0.25], ["B", "4c", 0, 0.4442, 0.25], ["B", "8f", 0, 0.272, 0.533], ["B", "8f", 0, 0.3662, 0.6505], ["B", "8f", 0, 0.4835, 0.5938]], "relaxed_in": "r²SCAN", "starting_structure": "a calculated one from the Alexandria database"}, "ground_state": {"method": "r²SCAN", "program": "dft", "energy_above_hull_meV_per_atom": 54, "magnetic_order": "none"}, "notes_on_the_results": {"notes": ["The free electrons' plasma energy is 2.51 eV (3.1 along a, 2.2 along b and 2.1 along c). The plasmon is given for light polarised along a, where the crystal conducts best. That polarisation's ε₁ first rises through zero at 0.71 eV, but with an ε₂ of 24 that is too damped to count as a plasmon. The lowest zero that is sharp, or has little loss, is the plasmon at 20.18 eV.", "For light polarised along a, the ε₂ of the transitions between bands is already over 1 at 0.3 eV, the lowest energy that is looked at, so no onset is given. A clear window, in which it stays under 1 just above the plasmon, is looked for only where the plasmon lies under 5 eV.", "At 633 nm, depending on the polarisation, it reflects 44% along a, 48% along b and 43% along c, a contrast of 5 points.", "The absorption of a small sphere of it in water has no strong, clear peak between 0.5 and 5 eV, but rises to 50 μm² per μm³ by 5 eV. The sphere's plasmon needs ε₁ near −3.5 and a small ε₂.", "From 4.43 eV to 7.15 eV, ε₁ is negative for one polarisation and positive for another, and that is the widest of several such stretches. But to count as hyperbolic it has to be larger in size than ε₂ in both, and no such range is 0.05 eV wide. Within that stretch it comes nearest at 6.19 eV, where ε is −1.5 + 7.7i along a, 0.91 + 7.3i along b and 1.6 + 7.9i along c."]}, "run_times": {"this_property": ["r²SCAN single point with independent-particle optics (22 atoms, 270 k-points, 189 bands, k·p interpolation between the k-points): 57 s on 16 vCPUs (AMD EPYC)."]}}